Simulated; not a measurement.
{"formula": "CeB6", "space_group": "Pm-3m", "property": "the elastic constants, and the bulk, shear and Young's moduli", "method": {"name": "small strains, starting from the crystal as relaxed in PBE+D3", "program": "our DFT code", "run_in": "PBE+D3", "as_run": ["Our DFT code strained the relaxed crystal, in PBE+D3."], "in_general": "The cell is strained slightly along each independent direction, its atoms are relaxed, and the elastic constants are read from the stresses, in the ground state's own method and magnetic order. The moduli are Hill's means for a dense polycrystal at 0 K. They say how a perfect crystal gives at first, and nothing of when it yields or breaks. Our DFT code, VASP or ABINIT gives the forces and stresses, and our own scripts fit the constants to them. Outside our DFT code they also relax the atoms, and they correct VASP's stress for its cutoff."}, "notes": ["Our DFT code strained the relaxed crystal, in PBE+D3."], "caution": "Some of these results are doubtful; see the notes after them.", "structure": {"cell": {"a": 4.084}, "sites": [["Ce", "1a", 0, 0, 0], ["B", "6f", 0.1983, 0.5, 0.5]], "relaxed_in": "PBE+D3", "starting_structure": "a measured one from the Crystallography Open Database"}, "values": {"bulk_modulus_in_GPa": 176, "shear_modulus_in_GPa": 124, "Young's_modulus_in_GPa": 300}, "notes_on_the_results": {"notes": ["Elastic constants in GPa (atoms relaxed under strains of about 2%, averaged over magnetic domains): C₁₁ = 501, C₁₂ = 12.7, C₄₄ = 75.4.", "A polycrystal, by Hill's mean: bulk modulus 176 GPa, shear modulus 124 GPa, Young's modulus 300 GPa, Poisson's ratio 0.21. The crystal is so anisotropic that the mean is only a rough guide, since Reuss's and Voigt's bounds put the shear modulus between 104 and 143 GPa."]}, "run_times": {"this_calculation": ["Our DFT code, PBE+D3 relaxation in a fixed cell for the elastic constants, 5 runs (14 atoms, 2,601 k-points, spin-polarised): from 47 s (3 steps) to 8.0 min (6 steps) on 16 vCPUs, summing to 20 min."]}}